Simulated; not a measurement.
{"formula": "Na2Ca3PaS6", "space_group": "C2/m", "property": "Bader charges", "method": {"name": "r²SCAN, with Bader's analysis of the density", "program": "our DFT code", "known_error": "In our tests on over 100 crystals, our DFT code's and VASP's mean charges of an element differed by 0.01 e in the median, and by about 0.3 e at most, in perchlorates, where our DFT code's match a calculation with all the electrons."}, "notes": ["A Bader charge is not an oxidation state: in a salt it's usually smaller, and in an alloy it also counts how the atoms share the space.", "Our own script averages the atoms' charges, and gives any maximum of the density on a bond between two like atoms of a non-metal or metalloid to those atoms.", "The values leave out spin–orbit coupling.", "The remaining notes are on the crystal's structure and ground state.", "Few compounds of Pa have been made, so a missing competing phase is likelier than usual.", "A partly filled 5f shell has several states in r²SCAN, and a calculation can end in one that is up to 0.1 eV per atom above the lowest, with another gap and another ranking of the magnetic orders.", "r²SCAN puts the filled 5f levels of protactinium too high and the empty ones too low, so the real gap may be much wider than r²SCAN's.", "With spin–orbit coupling a gap in r²SCAN is usually too narrow, so it needn't be nearer the real one than the gap without.", "r²SCAN can choose the wrong magnetic order, or give one to a crystal that really has none."], "caution": "The crystal's structure or ground state is in some doubt; see the notes after the results.", "values": {"mean_charges_e": {"Na": 0.86, "Ca": 1.52, "Pa": 2.25, "S": -1.42}, "mean_basin_volumes_Å3": {"Na": 9.1, "Ca": 13.4, "Pa": 20.4, "S": 33.1}}, "structure": {"cell": {"a": 6.997, "b": 12.094, "c": 6.961, "beta": 109.59}, "sites": [["Na", "4g", 0, 0.1658, 0], ["Ca", "2c", 0, 0, 0.5], ["Ca", "4h", 0, 0.33, 0.5], ["Pa", "2b", 0, 0.5, 0], ["S", "4i", 0.2662, 0, 0.2479], ["S", "8j", 0.243, 0.3407, 0.2519]], "relaxed_in": "r²SCAN", "starting_structure": "a calculated one from the Alexandria database"}, "ground_state": {"method": "r²SCAN", "program": "our DFT code", "energy_above_hull_meV_per_atom": 8, "magnetic_order": "ferromagnetic", "kind_of_order_is_decided_in_this_method": false}, "notes_on_the_results": {"notes": ["The remaining notes are on the crystal's structure and ground state.", "The ground state's moments on protactinium are the spins alone, without the orbital moments that spin–orbit coupling brings. The real moments on protactinium, and their order, may be quite different, or they may vanish.", "The magnetic order is undecided, since the lowest states are too close to rank with confidence.", "The gap depends on the order: in r²SCAN and on the same k-points, another state, with opposed spins and no net moment, has a gap that is 0.09 eV wider."]}, "run_times": {"this_property": ["Our DFT code, r²SCAN single point with Bader charges (12 atoms, 180 k-points, spin-polarised): 36 s on 16 vCPUs (Intel Xeon)."]}}